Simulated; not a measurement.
{"formula": "C12H5N5O2S6", "space_group": "P-1", "property": "electric field gradients and quadrupole couplings", "method": {"name": "r²SCAN+rVV10", "program": "dft", "known_error": "In our tests on 74 crystals, 83 quadrupole couplings of various elements lay typically 10% from the measured ones, and within 25% four times in five, though small ones can be far off."}, "notes": ["The gradients are for atoms at rest. Vzz is the tensor's principal value of largest size. A coupling is the size of eQVzz/h, for the isotope's tabulated quadrupole moment Q (Stone, IAEA, INDC(NDS)-0833, 2021). A site's number counts its element's sites in the structure's order.", "Our tests had no ²H, and no ¹⁴N in a molecule. Where water or a CH₃, NH₃ or NH₄ group turns, a measured coupling is an average, and can be far smaller."], "caution": "Some of these results are doubtful; see the notes after them.", "structure": {"cell": {"a": 7.006, "b": 8.814, "c": 13.396, "alpha": 75.82, "beta": 77.5, "gamma": 77.47}, "sites": [["C", "2i", 0.0908, 0.19, 0.2942], ["C", "2i", 0.1379, 0.0844, 0.3795], ["C", "2i", 0.1736, 0.9191, 0.2403], ["C", "2i", 0.205, 0.8002, 0.1861], ["C", "2i", 0.2414, 0.6414, 0.0436], ["C", "2i", 0.2909, 0.5323, 0.1272], ["C", "2i", 0.2733, 0.3418, 0.6853], ["C", "2i", 0.2925, 0.2315, 0.6186], ["C", "2i", 0.3007, 0.2824, 0.7922], ["C", "2i", 0.3363, 0.0646, 0.66], ["C", "2i", 0.3546, 0.1224, 0.8303], ["C", "2i", 0.3697, 1.0134, 0.766], ["H", "2i", 0.0436, 0.3167, 0.289], ["H", "2i", 0.1456, 0.113, 0.4524], ["H", "2i", 0.2395, 0.6153, 0.9689], ["H", "2i", 0.3382, 0.4064, 0.1285], ["H", "2i", 0.3779, 0.0807, 0.9103], ["O", "2i", 0.1871, 0.5268, 0.8367], ["O", "2i", 0.3174, 0.3319, 0.9501], ["N", "2i", 0.2401, 0.493, 0.6343], ["N", "2i", 0.2739, 0.3007, 0.5203], ["N", "2i", 0.2681, 0.3869, 0.8636], ["N", "2i", 0.3556, 0.9467, 0.6107], ["N", "2i", 0.4146, 0.8543, 0.7949], ["S", "2i", 0.098, 0.1185, 0.1837], ["S", "2i", 0.1689, 0.8361, 0.0569], ["S", "2i", 0.1921, 0.8853, 0.3722], ["S", "2i", 0.2381, 0.4903, 0.5143], ["S", "2i", 0.279, 0.6, 0.24], ["S", "2i", 0.4117, 0.7843, 0.6948]], "relaxed_in": "r²SCAN+rVV10", "starting_structure": "a measured one from the Crystallography Open Database"}, "values": {"sites": {"C1": {"Vzz_1e21_V_per_m2": -2.45, "asymmetry": 0.22}, "C2": {"Vzz_1e21_V_per_m2": -2.45, "asymmetry": 0.35}, "C3": {"Vzz_1e21_V_per_m2": 2.12, "asymmetry": 0.1}, "C4": {"Vzz_1e21_V_per_m2": 2.27, "asymmetry": 0.23}, "C5": {"Vzz_1e21_V_per_m2": -2.75, "asymmetry": 0.07}, "C6": {"Vzz_1e21_V_per_m2": -2.35, "asymmetry": 0.5}, "C7": {"Vzz_1e21_V_per_m2": 1.63, "asymmetry": 1.0}, "C8": {"Vzz_1e21_V_per_m2": -1.68, "asymmetry": 0.85}, "C9": {"Vzz_1e21_V_per_m2": 2.34, "asymmetry": 0.78}, "C10": {"Vzz_1e21_V_per_m2": -1.78, "asymmetry": 0.97}, "C11": {"Vzz_1e21_V_per_m2": 2.95, "asymmetry": 0.3}, "C12": {"Vzz_1e21_V_per_m2": -1.95, "asymmetry": 0.74}, "H1": {"Vzz_1e21_V_per_m2": 2.82, "asymmetry": 0.08, "isotope": "2H", "quadrupole_coupling_size_MHz": 0.195, "highest_NQR_line_MHz": 0.15}, "H2": {"Vzz_1e21_V_per_m2": 2.84, "asymmetry": 0.08, "isotope": "2H", "quadrupole_coupling_size_MHz": 0.196, "highest_NQR_line_MHz": 0.151}, "H3": {"Vzz_1e21_V_per_m2": 2.73, "asymmetry": 0.07, "isotope": "2H", "quadrupole_coupling_size_MHz": 0.189, "highest_NQR_line_MHz": 0.145}, "H4": {"Vzz_1e21_V_per_m2": 2.82, "asymmetry": 0.08, "isotope": "2H", "quadrupole_coupling_size_MHz": 0.195, "highest_NQR_line_MHz": 0.15}, "H5": {"Vzz_1e21_V_per_m2": 2.87, "asymmetry": 0.04, "isotope": "2H", "quadrupole_coupling_size_MHz": 0.198, "highest_NQR_line_MHz": 0.151}, "O1": {"Vzz_1e21_V_per_m2": -21.5, "asymmetry": 0.83, "isotope": "17O", "quadrupole_coupling_size_MHz": 13.3, "highest_NQR_line_MHz": 3.61}, "O2": {"Vzz_1e21_V_per_m2": -21.4, "asymmetry": 0.79, "isotope": "17O", "quadrupole_coupling_size_MHz": 13.3, "highest_NQR_line_MHz": 3.63}, "N1": {"Vzz_1e21_V_per_m2": -7.66, "asymmetry": 0.28, "Vzz_axis": "at 46° to its shortest bond (to C)", "isotope": "14N", "quadrupole_coupling_size_MHz": 3.79, "highest_NQR_line_MHz": 3.1}, "N2": {"Vzz_1e21_V_per_m2": -7.58, "asymmetry": 0.17, "Vzz_axis": "at 45° to its shortest bond (to C)", "isotope": "14N", "quadrupole_coupling_size_MHz": 3.74, "highest_NQR_line_MHz": 2.97}, "N3": {"Vzz_1e21_V_per_m2": 1.69, "asymmetry": 0.65, "Vzz_axis": "at 29° to its shortest bond (to O)", "isotope": "14N", "quadrupole_coupling_size_MHz": 0.837, "highest_NQR_line_MHz": 0.763}, "N4": {"Vzz_1e21_V_per_m2": -7.64, "asymmetry": 0.16, "Vzz_axis": "at 44° to its shortest bond (to C)", "isotope": "14N", "quadrupole_coupling_size_MHz": 3.77, "highest_NQR_line_MHz": 2.98}, "N5": {"Vzz_1e21_V_per_m2": -7.22, "asymmetry": 0.24, "Vzz_axis": "at 46° to its shortest bond (to C)", "isotope": "14N", "quadrupole_coupling_size_MHz": 3.57, "highest_NQR_line_MHz": 2.89}, "S1": {"Vzz_1e21_V_per_m2": 19.9, "asymmetry": 0.92, "isotope": "33S", "quadrupole_coupling_size_MHz": 33.3, "highest_NQR_line_MHz": 18.9}, "S2": {"Vzz_1e21_V_per_m2": 19.8, "asymmetry": 0.9, "isotope": "33S", "quadrupole_coupling_size_MHz": 33.2, "highest_NQR_line_MHz": 18.7}, "S3": {"Vzz_1e21_V_per_m2": 19.8, "asymmetry": 0.95, "isotope": "33S", "quadrupole_coupling_size_MHz": 33.2, "highest_NQR_line_MHz": 19.0}, "S4": {"Vzz_1e21_V_per_m2": 21.2, "asymmetry": 0.22, "isotope": "33S", "quadrupole_coupling_size_MHz": 35.5, "highest_NQR_line_MHz": 17.9}, "S5": {"Vzz_1e21_V_per_m2": 19.0, "asymmetry": 0.89, "isotope": "33S", "quadrupole_coupling_size_MHz": 31.9, "highest_NQR_line_MHz": 17.9}, "S6": {"Vzz_1e21_V_per_m2": 20.2, "asymmetry": 0.06, "isotope": "33S", "quadrupole_coupling_size_MHz": 34.0, "highest_NQR_line_MHz": 17.0}}}, "ground_state": {"method": "r²SCAN+rVV10", "program": "dft", "energy_above_hull_meV_per_atom": 413, "magnetic_order": "none"}, "notes_on_the_results": {"notes": ["By Löwdin's projections, N1's p orbital along the axis of Vzz holds 1.56 electrons, and the two across it 1.19 each on average; N2's p orbital along the axis of Vzz holds 1.56 electrons, and the two across it 1.19 each on average; N4's p orbital along the axis of Vzz holds 1.56 electrons, and the two across it 1.18 each on average. These counts move charge from anions to cations, so they compare only between sites with like neighbours, and to about 0.03 electron. In our tests such counts followed large changes of a gradient, but not always those of about 10%.", "Where the asymmetry is near 1, Vzz's sign and axis say little.", "The remaining notes are on the crystal's structure and ground state.", "The crystal's relaxation moved far from the starting structure.", "Its volume ends 8% smaller and its cell's a ends 7% shorter than in the measured structure from which it began. The calculation leaves out thermal and zero-point expansion.", "In r²SCAN+rVV10, a gap as narrow as this crystal's is often half the real one, or less."]}, "run_times": {"this_property": ["r²SCAN+rVV10 single point with electric field gradients (60 atoms, 72 k-points): 98 s on 16 vCPUs (Intel Xeon).", "r²SCAN+rVV10 single point (60 atoms, 72 k-points): 66 s on 16 vCPUs (AMD EPYC).", "Together these used 44 vCPU-minutes."]}}